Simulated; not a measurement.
{"formula": "C6H17Cl2N3O5Pt", "space_group": "P-1", "property": "Bader charges", "method": {"name": "r²SCAN+rVV10, with Bader's analysis of the density", "program": "our DFT code", "known_error": "In our tests on over 100 crystals, our DFT code's and VASP's mean charges of an element differed by 0.01 e in the median, and by about 0.3 e at most, in perchlorates, where our DFT code's match a calculation with all the electrons."}, "notes": ["Sites are numbered by element in the order of the structure's list, and are given only where an element's atoms differ by 0.05 e or more.", "A Bader charge is not an oxidation state: in a salt it's usually smaller, and in an alloy it also counts how the atoms share the space.", "Our own script averages the atoms' charges, and gives any maximum of the density on a bond between two like atoms of a non-metal or metalloid to those atoms.", "The values leave out spin–orbit coupling.", "The remaining notes are on the crystal's structure and ground state.", "In a crystal of molecules, the gap in r²SCAN+rVV10 was typically 35 to 45% narrower than by G₀W₀ in our tests."], "structure": {"cell": {"a": 7.617, "b": 8.895, "c": 10.127, "alpha": 94.29, "beta": 96.01, "gamma": 108.33}, "sites": [["N", "2i", 0.0438, 0.2255, 0.4447], ["N", "2i", 0.3226, 0.4932, 0.6126], ["N", "2i", 0.4388, 0.8022, 0.9221], ["H", "2i", 0.0251, 0.7251, 0.9129], ["H", "2i", 0.0532, 0.114, 0.425], ["H", "2i", 0.0665, 0.901, 0.8324], ["H", "2i", 0.0873, 0.7765, 0.5967], ["H", "2i", 0.1396, 0.3004, 0.3947], ["H", "2i", 0.1684, 0.9077, 0.9996], ["H", "2i", 0.1719, 0.6278, 0.2082], ["H", "2i", 0.2787, 0.1667, 0.0781], ["H", "2i", 0.3046, 0.5977, 0.651], ["H", "2i", 0.3297, 0.4978, 0.5127], ["H", "2i", 0.3496, 0.8427, 0.1081], ["H", "2i", 0.4204, 0.6704, 0.0859], ["H", "2i", 0.414, 0.2096, 0.2396], ["H", "2i", 0.4277, 0.3623, 0.1326], ["H", "2i", 0.4478, 0.4887, 0.656], ["H", "2i", 0.4112, 0.1387, 0.8866], ["H", "2i", 0.4522, 0.0628, 0.6101], ["Pt", "2i", 0.1075, 0.3004, 0.6452], ["C", "2i", 0.1298, 0.8385, 0.9017], ["C", "2i", 0.1726, 0.5583, 0.293], ["C", "2i", 0.2884, 0.8057, 0.8423], ["C", "2i", 0.3896, 0.1559, 0.5874], ["C", "2i", 0.412, 0.2363, 0.1366], ["C", "2i", 0.4481, 0.7944, 0.0652], ["O", "2i", 0.057, 0.5613, 0.377], ["O", "2i", 0.26, 0.1527, 0.6633], ["O", "2i", 0.2787, 0.7817, 0.7179], ["O", "2i", 0.2781, 0.4784, 0.3078], ["O", "2i", 0.439, 0.2455, 0.5033], ["Cl", "2i", 0.1466, 0.9143, 0.3188], ["Cl", "2i", 0.189, 0.3917, 0.8722]], "relaxed_in": "r²SCAN+rVV10", "starting_structure": "a measured one from the Crystallography Open Database"}, "values": {"mean_charges_e": {"N": -1.15, "H": 0.21, "Pt": 1.39, "C": 0.9, "O": -1.19, "Cl": -0.49}, "charges_of_unlike_sites_e": {"N1": -1.1, "N2": -1.08, "N3": -1.29, "H1": 0.07, "H2": 0.45, "H3": 0.06, "H4": 0.51, "H5": 0.47, "H6": 0.04, "H7": 0.11, "H8": 0.03, "H9": 0.51, "H10": 0.47, "H11": 0.05, "H12": 0.04, "H13": 0.09, "H14": 0.05, "H15": 0.48, "H16": 0.06, "H17": 0.11, "C1": -0.05, "C2": 1.67, "C3": 1.48, "C4": 1.67, "C5": 0.32, "C6": 0.33, "O1": -1.11, "O2": -1.09, "O3": -1.26, "O4": -1.26, "O5": -1.25}, "mean_basin_volumes_Å3": {"N": 11.9, "H": 5.0, "Pt": 13.3, "C": 7.7, "O": 15.6, "Cl": 30.8}}, "ground_state": {"method": "r²SCAN+rVV10", "program": "our DFT code", "energy_above_hull_meV_per_atom": 179, "magnetic_order": "none"}, "run_times": {"this_property": ["Our DFT code, r²SCAN+rVV10 single point with Bader charges (68 atoms, 75 k-points): 68 s on 16 vCPUs (Intel Xeon)."]}}